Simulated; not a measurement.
{"series": "The antiphase boundary on (1 1 0) in zinc-blende CdTe, by normal strain", "what_changes": "the normal strain", "about": "These values are gathered from the members' own records, and the series may have further members that aren't given here. A pair of members is compared in the methods that have both. The methods disagree on it if two put it in opposite orders, each by more than any stated margin, and it's otherwise too close to tell if one is within that margin. Signs are counted likewise. A percentage is null where the mean size is within the margin. Agreement between methods doesn't show that they're right.", "quantities": [{"quantity": "the fault's energy, in mJ/m²", "methods_and_checks": [{"for": ["−3% of normal strain", "+3% of normal strain"], "about": "r²SCAN relaxed a member in the DFT code, with plane waves and PAW, and any other functional is a single point on that structure, scaled to its own volume but for HSE06 and TASK. The strain lies along the normal, with the plane's lattice held, and the crystal free to shear. Every functional's energy is at r²SCAN's constant normal stress, and counts the work done against that, which is most of the strain's effect, so their agreement on it says little. Boundaries of this sort haven't been checked against measurements. The effect of strain or of carriers hasn't been checked against measurements."}, {"for": ["none"], "about": "r²SCAN relaxed a member in the DFT code, with plane waves and PAW, and any other functional is a single point on that structure, scaled to its own volume but for HSE06 and TASK. Boundaries of this sort haven't been checked against measurements."}], "members": [{"member": "−3% of normal strain", "note": "This boundary is only metastable. In the neutral, unstrained crystal its r²SCAN energy exceeds that of two free faces on its plane.", "r2SCAN": 1001.0, "HSE06": 1028.0, "PBEsol": 909.0, "LDA": 939.0}, {"member": "none", "note": "This boundary is only metastable. In the neutral, unstrained crystal its r²SCAN energy exceeds that of two free faces on its plane.", "r2SCAN": 977.0, "HSE06": 1001.0, "PBEsol": 891.0, "LDA": 923.0}, {"member": "+3% of normal strain", "note": "This boundary is only metastable. In the neutral, unstrained crystal its r²SCAN energy exceeds that of two free faces on its plane.", "r2SCAN": 950.0, "HSE06": 971.0, "PBEsol": 868.0, "LDA": 903.0}], "agreement": {"margin": 2.0, "all methods": {"on_each_member's_sign": {"agree": 3, "disagree": 0}, "on_each_pair's_order": {"agree": 3, "disagree": 0}}, "HSE06 against r2SCAN": {"on_each_member's_sign": {"agree": 3, "disagree": 0}, "on_each_pair's_order": {"agree": 3, "disagree": 0}, "mean_difference": 24.0, "mean_absolute_difference_as_percent_of_the_mean_size": 2.5, "mean_absolute_difference_in_changes_between_members_as_percent_of_their_mean_size": 11.8}, "PBEsol against r2SCAN": {"on_each_member's_sign": {"agree": 3, "disagree": 0}, "on_each_pair's_order": {"agree": 3, "disagree": 0}, "mean_difference": -86.7, "mean_absolute_difference_as_percent_of_the_mean_size": 8.9, "mean_absolute_difference_in_changes_between_members_as_percent_of_their_mean_size": 19.6}, "LDA against r2SCAN": {"on_each_member's_sign": {"agree": 3, "disagree": 0}, "on_each_pair's_order": {"agree": 3, "disagree": 0}, "mean_difference": -54.3, "mean_absolute_difference_as_percent_of_the_mean_size": 5.6, "mean_absolute_difference_in_changes_between_members_as_percent_of_their_mean_size": 29.4}}}, {"quantity": "the narrowing of the gap in the repeated cell, in eV", "methods_and_checks": [{"for": ["−3% of normal strain", "+3% of normal strain"], "about": "Repeating the fault confines an edge that it doesn't bind, which lessens a narrowing or makes it negative. A lone fault has no such part. r²SCAN relaxed a member in the DFT code, with plane waves and PAW, and any other functional is a single point on that structure, scaled to its own volume but for HSE06 and TASK. Against 12 measured falls of an exciton's energy at stacking faults, HSE06's narrowing had a median error of 23% (0.03 eV). It was within 15% for six of seven faults in 4H-SiC and 78% too large for the (4,1) fault, and 31 to 52% too small in GaN, ZnO and GaAs. Other boundaries' levels weren't checked. Cells half as long again moved five narrowings by 0.02 eV (14%) on average, and more than doubled 3C-SiC's, which is polar. The effect of strain or of carriers hasn't been checked against measurements."}, {"for": ["none"], "about": "Repeating the fault confines an edge that it doesn't bind, which lessens a narrowing or makes it negative. A lone fault has no such part. r²SCAN relaxed a member in the DFT code, with plane waves and PAW, and any other functional is a single point on that structure, scaled to its own volume but for HSE06 and TASK. Against 12 measured falls of an exciton's energy at stacking faults, HSE06's narrowing had a median error of 23% (0.03 eV). It was within 15% for six of seven faults in 4H-SiC and 78% too large for the (4,1) fault, and 31 to 52% too small in GaN, ZnO and GaAs. Other boundaries' levels weren't checked. Cells half as long again moved five narrowings by 0.02 eV (14%) on average, and more than doubled 3C-SiC's, which is polar."}], "members": [{"member": "−3% of normal strain", "note": "This boundary is only metastable. In the neutral, unstrained crystal its r²SCAN energy exceeds that of two free faces on its plane.", "HSE06": 0.586, "r2SCAN": 0.562, "TASK": 0.852}, {"member": "none", "note": "This boundary is only metastable. In the neutral, unstrained crystal its r²SCAN energy exceeds that of two free faces on its plane.", "HSE06": 0.677, "r2SCAN": 0.652, "TASK": 0.95}, {"member": "+3% of normal strain", "note": "This boundary is only metastable. In the neutral, unstrained crystal its r²SCAN energy exceeds that of two free faces on its plane.", "HSE06": 0.617, "r2SCAN": 0.59, "TASK": 0.881}], "agreement": {"margin": 0.01, "all methods": {"on_each_member's_sign": {"agree": 3, "disagree": 0}, "on_each_pair's_order": {"agree": 3, "disagree": 0}}, "r2SCAN against HSE06": {"on_each_member's_sign": {"agree": 3, "disagree": 0}, "on_each_pair's_order": {"agree": 3, "disagree": 0}, "mean_difference": -0.0253, "mean_absolute_difference_as_percent_of_the_mean_size": 4.0, "mean_absolute_difference_in_changes_between_members_as_percent_of_their_mean_size": 3.3}, "TASK against HSE06": {"on_each_member's_sign": {"agree": 3, "disagree": 0}, "on_each_pair's_order": {"agree": 3, "disagree": 0}, "mean_difference": 0.268, "mean_absolute_difference_as_percent_of_the_mean_size": 42.7, "mean_absolute_difference_in_changes_between_members_as_percent_of_their_mean_size": 9.9}}}]}